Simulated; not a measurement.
{"formula": "TmNiP", "space_group": "P6_3/mmc", "property": "orbital make-up of the electronic states", "method": {"name": "r²SCAN, with Löwdin's projections of the states", "program": "our DFT code", "known_error": "In our tests on 61 crystals, our DFT code and VASP agreed within 0.05 eV on a centre and 1 point on a share nine times in ten, but another choice of orbitals often changes a share by 10 to 60% of itself, and typically moves a centre by 0.1 eV, or by 0.3 for an early metal's d and 0.7 for a metal's p."}, "notes": ["Our DFT code projects the states on free atoms' orbitals, made orthogonal by Löwdin's method, and our own script averages over energy, so counts and shares are approximate.", "A shell's centre is the mean energy of the middle 80% of its filled states, over all its element's atoms, and its marks are the means around their 10% and 90% points. Its count includes its share of the bonds, so a formally empty shell has one too.", "Energies are from the Fermi level, and states are counted down to −12 eV, or −17 for Tm 5d and P 3p. A shell may have gaps between its marks, so its centre is a mean and needn't be a level. Weight in a distant band can pull a mark far out, and the centre too.", "Densities of states are of both spins, and are converged to about 5%, except beside narrow peaks and in dips. Those at the Fermi level are averaged over about 0.1 eV, so beside a steep edge they take in its tail.", "The rest of the states lies in shells that aren't named, such as most elements' outer s, or in no orbital, as between the atoms. Most metals' empty p shells aren't projected on, so their neighbours' counts and shares take in part of that weight.", "The d shell of Tm is wide enough to take in part of the neighbours' states, so its weight in the filled states and at the Fermi level can be too high.", "The remaining notes are on the crystal's structure and ground state.", "Tm is calculated as trivalent, with its 4f electrons held in the core, so their moment and levels are left out. Its PAW file is pslibrary's, regenerated with an added f projector that was set by agreement with VASP."], "values": {"filled_shells": {"Tm 5d": {"electrons_per_atom": 2.2, "centre_eV": null, "lower_mark_eV": null, "upper_mark_eV": -0.5}, "Ni 3d": {"electrons_per_atom": 8.9, "centre_eV": -2.16, "lower_mark_eV": -4.1, "upper_mark_eV": -1.0}, "P 3p": {"electrons_per_atom": 3.9, "centre_eV": -4.09, "lower_mark_eV": -5.9, "upper_mark_eV": -1.0}}, "states_at_the_fermi_level_per_eV_per_atom": 0.4, "mean_states_per_eV_per_atom_in_ranges_from_the_fermi_level": {"−1.5 to 0 eV": 0.79, "−0.3 to 0 eV": 0.39, "0 to 0.3 eV": 0.42, "0 to 1.5 eV": 0.38}, "shares_at_the_fermi_level_percent": {"Tm 5d": 46, "Ni 3d": 28, "P 3p": 14, "the rest": 13}, "states_at_the_fermi_level_per_eV_per_atom_of_its_element": {"Tm 5d": 0.55, "Ni 3d": 0.33, "P 3p": 0.16}}, "structure": {"cell": {"a": 3.845, "c": 15.102}, "sites": [["Tm", "2a", 0, 0, 0], ["Tm", "2b", 0, 0, 0.25], ["Ni", "4f", "1/3", "2/3", 0.1299], ["P", "4f", "1/3", "2/3", 0.6221]], "relaxed_in": "r²SCAN", "starting_structure": "a calculated one from the Materials Project"}, "ground_state": {"method": "r²SCAN", "program": "our DFT code", "energy_above_hull_meV_per_atom": 0, "magnetic_order_without_4f_moments": "none"}, "notes_on_the_results": {"notes": ["Part of Tm 5d lies far down, among the s bands, which pull its lower mark down to −9.2 eV, and can pull its centre too, which comes out at −3.23 eV, so neither is given as a value.", "Within 1.5 eV of the Fermi level the density of states, per eV and atom and averaged over about 0.1 eV, is highest (1.26) at −1.35 eV. It stays above half of that from −2.78 to −0.63 eV, which reaches beyond those 1.5 eV. Within 1.5 eV of the Fermi level it is lowest (0.24) at +0.50 eV."]}, "run_times": {"this_property": ["Our DFT code, r²SCAN single point with density of states (12 atoms, 363 k-points, 2,000-point k-mesh for the density of states): 18 s on 16 vCPUs (AMD EPYC)."]}}